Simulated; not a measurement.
{"formula": "Th2O(PO4)2", "space_group": "Cmce", "property": "point defect", "of": {"defect": "interstitial Th"}, "method": {"name": "r²SCAN supercell at one k-point, searched from several starting structures in PBEsol, corrected for its size, and set against HSE06's band edges", "program": "VASP 6.6.1, with our DFT code for the band edges and the permittivity, and pydefect 0.10.1 for the correction"}, "notes": ["Charges from +4 to −4 were calculated, in a supercell of 104 atoms whose images lie 11.7 Å apart. There, at one mean-value k-point, away from Γ, VASP relaxed 27 defect structures with PBEsol, and then, with r²SCAN, the best at each charge that the defect held. A relaxation stops, often at its first step in the second functional, once it is predicted to gain under 4 meV more in the first or 8 meV in the second, and that gain is counted. One that runs out of steps may have up to 50 meV left. The size correction (after Kumagai and Oba) uses a static permittivity of 8.7 to 9.6 by axis.", "The remaining notes are on the crystal's structure and ground state.", "The gap in r²SCAN is typically 20 to 30% too narrow, by our tests."], "caution": "Some of these results are doubtful; see the notes after them.", "values": {"host_band_gap_eV": 6.95, "stable_charges": null, "transition_levels": [{"charges": "+4/+2", "above_valence_band_eV": 3.22, "below_conduction_band_eV": 3.73}, {"charges": "+2/+1", "above_valence_band_eV": 5.17, "below_conduction_band_eV": 1.78}, {"charges": "+1/0", "above_valence_band_eV": null, "below_conduction_band_eV": null}], "formation_energy_with_fermi_level_at_valence_band_top_eV": {"+4": -10.15, "+3": -6.29, "+2": -3.72, "+1": 1.45, "0": null}, "formation_energy_with_fermi_level_in_mid_gap_eV": 3.23, "growth_for_these_energies": {"favours_the_defect": "most", "chemical_potentials_from_elements_at_0_K_eV": {"Th": -5.52}, "in_equilibrium_with": ["the phases into which the crystal would decompose, in its place", "elemental P", "solid ThO₂ from the Materials Project", "solid Th₄(PO₄)₄(P₂O₇) from the Materials Project"]}, "opposite_growth": {"chemical_potentials_from_elements_at_0_K_eV": {"Th": -10.38}, "in_equilibrium_with": ["the phases into which the crystal would decompose, in its place", "O₂ gas at 1000 K and 1 bar", "solid ThO₂ from the Materials Project"], "adds_to_formation_energy_eV": 4.87}, "unpaired_electrons": {"+4": 0, "+2": 0, "+1": 1}, "capture_of_a_carrier": {"charge_before": 1, "captures": "hole", "zero_phonon_line_eV": 5.17, "relaxation_energy_eV": 1.23, "mean_phonon_energy_meV": 62, "huang_rhys_factor": 19.8, "classical_barrier_to_nonradiative_capture_eV": 3.14, "emission_peak_if_radiative_eV": 3.94, "emission_width_at_300_K_eV": 0.71}}, "structure": {"cell": {"a": 7.219, "b": 9.266, "c": 12.915}, "sites": [["Th", "8f", 0, 0.2072, 0.0725], ["P", "8f", 0, 0.1104, 0.3595], ["O", "4a", 0, 0, 0], ["O", "8f", 0, 0.0519, 0.6236], ["O", "8f", 0, 0.1462, 0.2448], ["O", "16g", 0.167, 0.1822, 0.416]], "relaxed_in": "r²SCAN", "starting_structure": "a calculated one from the Materials Project"}, "ground_state": {"method": "r²SCAN", "program": "our DFT code", "energy_above_hull_meV_per_atom": 9, "magnetic_order": "none"}, "notes_on_the_results": {"notes": ["Aligned by the mean electrostatic potential, HSE06's valence-band top lies 0.79 eV below r²SCAN's, and its conduction-band bottom 0.38 eV above r²SCAN's, whose gap is 5.78 eV with the supercell's settings. These values leave out spin–orbit coupling, which narrows the ground state's gap by 0.10 eV. Unless it is said below, a deep level stays put while those edges move, so its depth changes by that edge's shift.", "The level (+4/+2) takes more than one electron at once (negative U), and there the charge +3 lies 0.64 eV higher. The level (+1/0) isn't given: a further electron may well be held like the one before it, but this method can't show how deeply.", "At a charge of +4, it has 8 O at 2.27 to 2.74 Å, and one O atom has moved 1.0 Å towards it. At a charge of +2, it has 5 O at 2.13 to 2.56 Å, and one P atom has moved 1.2 Å away from it. At a charge of +1, with one unpaired electron and 92% of the atoms' spin on two Th, it has 5 O at 2.19 to 2.62 Å, and one P atom has moved 1.2 Å away from it. At a charge of −3, with one unpaired electron and 54% of the atoms' spin on two Th, it has 2 O at 2.12 to 2.57 Å, and 2 O atoms have moved 1.4 Å off their sites.", "At a charge of −4 it or the atoms near it can rearrange, but the best such structure that was found misses being stable by 0.04 eV where it comes nearest: it has 2 O at 2.16 to 2.63 Å, and 3 O atoms have moved 1.0 to 1.3 Å off their sites.", "These energies put the crystal 9 meV per atom above its competing phases of other formulas, which is within the functional's error, so it is taken as level with them, which narrows the chemical potentials' range or fixes them. From its element at 0 K, whatever else that would form, it costs 5.52 eV less.", "At a charge of +1 the defect can capture a hole from the valence-band top, which frees 5.17 eV. The atoms then move, by 4.5 amu^½ Å in mass-weighted distance, and give 1.23 eV to phonons, so the emission peaks at 3.94 eV. Of that relaxation, 0.42 eV is the correction for the cell's size, mostly for the ions' polarisation beyond it. The motion and its forces are only those within the cell. By the forces that set off that motion, the phonons' mean energy is 62 meV, and so the Huang–Rhys factor is 20. That makes the band 0.65 eV wide at half its height in the cold, and 0.71 eV at 300 K. The two states' parabolas cross 3.1 eV up, which is the classical barrier to capture without light. Any error in HSE06's gap passes into these energies. Stiff modes rule the phonons' mean energy, so the Huang–Rhys factor is a lower bound. The hole is taken from its band's edge, though by this method it first traps itself in this crystal, by 1.14 eV, which would lower the zero-phonon line by as much. In our tests in GaN, this method's emission peaks were 0.15 to 0.9 eV too low.", "Where Th has a partly filled d or f shell, its levels are less sure, since r²SCAN misplaces such a shell. Much of the conduction-band bottom lies on Th, whose 5f levels r²SCAN misplaces, so the defect's levels are less sure than usual.", "These further numbers aren't settled. By r²SCAN's own states, at +4, +3, +2, +1, 0, −1, −2, −3 and −4, (+1/−3) lies 0.86 eV below the conduction-band bottom, and (+1/0) lies 1.25 eV inside the conduction band.", "Whether a charge more negative than 0 is stable isn't known, since that turns on an energy that this method can't give.", "These numbers aren't settled, and are only for information. The charges that came out stable are +4, +2, +1 and −3. With the Fermi level at the valence-band top, the formation energy came out at 8.22 eV or less at a charge of 0, 15.36 eV at −1, 21.67 eV at −2, 25.83 eV at −3 and 32.82 eV at −4. A bound isn't a run's energy, but that of the next charge with a weakly bound carrier added. Counted from the valence-band top, the runs put the level (+1/−3) at 6.09 eV.", "O₂ is taken as no richer than at 1000 K and 1 bar, and all else is at 0 K. With the Fermi level less than 2.54 eV above the valence-band top its energy is below zero, so it would form until it had pushed the Fermi level back.", "The size correction reaches 3.4 eV, so the energy at a charge of +4 and +3 is less sure. Each charge's spin was chosen at a k-point that splits degenerate levels, and in PBEsol unless another came close there, so a higher one may be the true one. Only its likeliest places were calculated, so a lower one may have been missed. Only the nearest neighbours are listed, so longer bonds may be left out. HSE06 often makes so wide a gap too narrow, by a few tenths of an eV or, in the widest, by over 2 eV, so levels may lie further from one edge or both than is given, and one just inside the true gap may be missed. The edges' error also passes into the formation energies of charged states, and of those with a shallow or localised carrier."], "on_the_method": {"known_error": "This sort of defect wasn't checked systematically, but donors' levels deeper than 0.1 eV were 0.4 eV from measured ones on average, and anion vacancies' 0.6 eV; formation energies were 0.5 eV off for Schottky and Frenkel pairs, nearly all in halides, and a like calculation of neutral oxygen vacancies was 0.8 eV off."}}, "run_times": {"this_property": ["Our DFT code, r²SCAN single point (26 atoms, 24 k-points): 16 s on 4 vCPUs (Intel Xeon).", "Our DFT code, HSE06 single point (26 atoms, 16 k-points): 49 s on 16 vCPUs (AMD EPYC).", "Our DFT code, r²SCAN single point with band energies (26 atoms, 75 k-points, bands at 4 k-points): 6 s on 16 vCPUs (AMD EPYC).", "Our DFT code, r²SCAN DFPT Γ-point phonons, permittivity and Born charges with their ground state (26 atoms, 24 k-points, further k-points of its own for the field's response): 84 s on 16 vCPUs (Intel Xeon).", "pydefect, finite-size charge corrections, 35 runs: 1 to 4 s each on 4 vCPUs, summing to 73 s.", "Its runs, timed or not, include those on the perfect crystal, and any on an element, but not those behind its hull of competing phases."]}}